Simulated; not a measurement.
{"formula": "Cr3C", "space_group": "Pnma", "property": "pair of antisites", "of": {"defect": "C and Cr on each other's sites", "ends_as": "another defect, in which an exchanged atom lies far from the site that it was given", "charge": 0}, "method": {"name": "r²SCAN supercell, relaxed in a fixed cell", "program": "dft", "known_error": "It wasn't checked against measurement; in seven tests a larger cell changed it by up to 0.34 eV, and may change it by more where the two atoms aren't neighbours or leave their sites."}, "notes": ["Those differ slightly, which adds to the error of any difference between the runs, and can by itself fail a check.", "Two nearby atoms of unlike elements, from among C and Cr, were exchanged in a ferrimagnetic supercell of 96 atoms that repeats every 9.5 Å, and all atoms were relaxed in the fixed cell.", "An element's sites are numbered in the order in which the structure lists them.", "The remaining notes are on the crystal's structure and ground state.", "r²SCAN puts the magnetic metals Cr, Fe and Co too low in energy beside many of their compounds, so one that has been made can seem unstable, most of all where that element is among its competing phases.", "r²SCAN can give a metal moments that are too large, or that the real one lacks, and can choose the wrong order."], "caution": "Some of these results are doubtful; see the notes after them.", "values": {"energy_to_exchange_two_nearby_atoms_eV": 4.64}, "structure": {"cell": {"a": 5.195, "b": 6.581, "c": 4.56}, "sites": [["Cr", "4c", 0.0272, 0.25, 0.1538], ["Cr", "8d", 0.1764, 0.0571, 0.6594], ["C", "4c", 0.3744, 0.25, 0.9326]], "relaxed_in": "r²SCAN", "starting_structure": "a calculated one from the Materials Project"}, "ground_state": {"method": "r²SCAN", "program": "dft", "energy_above_hull_meV_per_atom": 113, "magnetic_order": "ferrimagnetic"}, "notes_on_the_results": {"notes": ["The cheapest pair that stays exchanged is C–Cr2 (2.29 Å), whose exchange takes 4.64 eV.", "The exchanged C ends 1.7 Å from the site that it was given, so the energy is that of what the swap turns into, and not of a plain pair of antisites. The distances that shorten by 0.4 Å or more, to under 3.6 Å, are 3 C–Cr from 2.57 to 1.93 Å, 1 C–Cr from 2.73 to 1.94 Å, 1 C–Cr from 3.74 to 2.06 Å, 3 Cr–Cr from 3.62 to 3.06 Å, 1 C–Cr from 2.79 to 2.36 Å, 1 Cr–Cr from 3.74 to 3.33 Å and 9 more, which may include new bonds. Besides, 1 C and 1 Cr move by 0.7 to 1.7 Å.", "The exchanged atoms' moments: Cr −0.1 μB, against −0.6 on its own site. Each is counted in a sphere whose size follows the atom's shortest bond, so part of a change can come from that. It has a net moment of 0.57 μB.", "A learned potential (PET-OMat) gave DFT its first guesses, and found no other low minimum by pushing the atoms around this pair, leaving aside any in which it goes back. Also relaxed: C–Cr1 (2.05 Å), 0.15 eV higher. The calculation didn't finish for C–Cr2 (2.05 Å), which might be lower. C–Cr1 (2.07 Å) doesn't count, since on relaxing one of the two atoms goes back to its own site. The relaxation kept any symmetry that the pair has, which may be all that stops its atoms from going back."]}, "run_times": {"this_property": ["The learned potential PET-OMat, relaxations of a supercell with an antisite pair (96 atoms, 4 defect positions): 60 s on 16 vCPUs (Intel Xeon).", "r²SCAN relaxation in a fixed cell, 4 runs (96 atoms, 18 k-points, spin-polarised): from 6.0 min (5 steps) to 20 min (20 steps) on 16 vCPUs (AMD EPYC), summing to 43 min.", "r²SCAN single point, 2 runs (96 atoms, 18 k-points, spin-polarised): 26 to 27 min each on 16 vCPUs (AMD EPYC).", "r²SCAN single point, 3 runs (spin-polarised): from 3.1 min (16 atoms, 1,050 k-points) to 7.0 min (96 atoms, 18 k-points) on 16 vCPUs (AMD EPYC), summing to 15 min.", "r²SCAN single point (16 atoms, 108 k-points, spin-polarised): 31 s on 4 vCPUs (AMD EPYC).", "r²SCAN single point, 2 runs (96 atoms, 175 k-points, spin-polarised): 11 to 35 min each on 32 vCPUs.", "r²SCAN relaxation in a fixed cell, unfinished (96 atoms, 18 k-points, spin-polarised): 5.0 h on 16 vCPUs (AMD EPYC).", "Together these used 134 vCPU-hours.", "Its runs, timed or not, include those on the perfect crystal."]}}